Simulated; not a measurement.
{"formula": "BaBS3", "space_group": "P1", "property": "orbital make-up of the electronic states", "method": {"name": "r²SCAN+rVV10, with Löwdin's projections of the states", "program": "our DFT code", "known_error": "In our tests on 61 crystals, our DFT code and VASP agreed within 0.05 eV on a centre and 1 point on a share nine times in ten, but another choice of orbitals often changes a share by 10 to 60% of itself, and typically moves a centre by 0.1 eV, or by 0.3 for an early metal's d and 0.7 for a metal's p."}, "notes": ["Our DFT code projects the states on free atoms' orbitals, made orthogonal by Löwdin's method, and our own script averages over energy, so counts and shares are approximate.", "A shell's centre is the mean energy of the middle 80% of its filled states, over all its element's atoms, and its marks are the means around their 10% and 90% points. Its count includes its share of the bonds, so a formally empty shell has one too.", "Energies are from the valence-band top, and states are counted down to −17 eV. A shell may have gaps between its marks, so its centre is a mean and needn't be a level. Weight in a distant band can pull a mark far out, and the centre too.", "The shares of the highest filled and the lowest empty state are means over any states that are degenerate with them. Those within 0.3 eV can differ, since a flatter band nearby can outweigh that state.", "The rest of the states lies in shells that aren't named, such as most elements' outer s, or in no orbital, as between the atoms. Most metals' empty p shells aren't projected on, so their neighbours' counts and shares take in part of that weight.", "The empty d shell of Ba is projected on for the shares, and not for the counts.", "The d shell of Ba is wide enough to take in part of the neighbours' states, so its weight in the filled states can be too high.", "These states are calculated without spin–orbit coupling, which would split Ba 5p.", "The remaining notes are on the crystal's structure and ground state.", "The gap in r²SCAN+rVV10 is typically 20 to 30% too narrow, by our tests."], "values": {"filled_shells": {"Ba 5p": {"electrons_per_atom": 6.0, "centre_eV": -12.57, "lower_mark_eV": -13.3, "upper_mark_eV": -11.9}, "B 2p": {"electrons_per_atom": 2.3, "centre_eV": null, "lower_mark_eV": null, "upper_mark_eV": -2.7}, "S 3p": {"electrons_per_atom": 4.7, "centre_eV": -2.88, "lower_mark_eV": -6.5, "upper_mark_eV": -0.9}}, "shares_within_0.3_eV_of_the_valence_band_top_percent": {"S 3p": 89, "Ba 5d": 6, "B 2p": 2, "the rest": 3}, "shares_within_0.3_eV_of_the_conduction_band_bottom_percent": {"B 2p": 45, "S 3p": 22, "Ba 5d": 21, "the rest": 12}, "shares_of_the_highest_filled_state_percent": {"S 3p": 91, "Ba 5d": 6, "B 2p": 1, "the rest": 3}, "shares_of_the_lowest_empty_state_percent": {"B 2p": 45, "S 3p": 21, "Ba 5d": 21, "the rest": 12}}, "structure": {"cell": {"a": 4.38, "b": 6.617, "c": 9.372, "alpha": 70.56, "beta": 78.41, "gamma": 89.7}, "sites": [["Ba", "1a", 0, 0, 0], ["Ba", "1a", 0.2081, 0.6814, 0.5655], ["B", "1a", 0.2783, 0.3272, 0.232], ["B", "1a", 0.5497, 0.592, 0.8777], ["S", "1a", 0.3848, 0.5874, 0.0752], ["S", "1a", 0.42, 0.0743, 0.2376], ["S", "1a", 0.5927, 0.3672, 0.8095], ["S", "1a", 0.638, 0.8687, 0.751], ["S", "1a", 0.8134, 0.6377, 0.3421], ["S", "1a", 0.9913, 0.3358, 0.3994]], "relaxed_in": "r²SCAN+rVV10", "starting_structure": "a calculated one from the Alexandria database"}, "ground_state": {"method": "r²SCAN+rVV10", "program": "our DFT code", "energy_above_hull_meV_per_atom": 54, "magnetic_order": "none"}, "notes_on_the_results": {"notes": ["Part of B 2p lies far down, among the s bands, which pull its lower mark down to −13.7 eV, and can pull its centre too, which comes out at −6.78 eV, so neither is given as a value.", "The highest energy at which Ba 5p holds most of the states is −11.90 eV, and the next band begins 0.90 eV above that."]}, "run_times": {"this_property": ["Our DFT code, r²SCAN+rVV10 single point with density of states, 2 runs (10 atoms, 72 k-points, 819-point k-mesh for the density of states): 62 to 64 s each on 16 vCPUs (AMD EPYC).", "Of these, the runs added for the analysis of the shells (methods run: r²SCAN+rVV10) used 17 vCPU-minutes.", "Of these, the runs added for the analysis of the band edges (methods run: r²SCAN+rVV10) used 17 vCPU-minutes.", "A calculation may also rest on runs that weren't added for it."]}}